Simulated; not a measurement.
{"formula": "Bi5Ga3Cl12", "space_group": "R-3c", "property": "surface energy and band edges", "of": {"face": "(1 0 -1 1)", "termination": "Cl, with Cl at 0.35 Å and Bi at 0.53 Å beneath it as cut"}, "method": {"name": "r²SCAN+rVV10 on a slab", "program": "dft"}, "notes": ["The cut breaks 4.8 Bi–Cl (3.34 Å) bonds per nm², for the two new faces together.", "The slab is bare and stoichiometric. A learned potential (PET-OMat) chose its cut and starting positions, from which r²SCAN+rVV10 relaxed it, with its middle held.", "The values leave out spin–orbit coupling.", "The remaining notes are on the crystal's structure and ground state.", "A measured crystal that otherwise matches it is reported with a distortion to a lower symmetry, which the calculated one lacks.", "Without spin–orbit coupling, the gap in r²SCAN+rVV10 of a compound of Pb, Bi or Po can be far wider than the real one, as it is in PbTe and Bi₂Te₃.", "With spin–orbit coupling a gap in r²SCAN+rVV10 is usually too narrow, so it needn't be nearer the real one than the gap without."], "caution": "Some of these results are doubtful; see the notes after them.", "structure": {"cell": {"a": 11.753, "c": 29.937}, "sites": [["Bi", "12c", 0, 0, 0.1714], ["Bi", "18e", 0.1606, 0, 0.25], ["Ga", "18e", 0.5256, 0, 0.25], ["Cl", "36f", 0.0046, 0.4226, 0.1902], ["Cl", "36f", 0.0559, 0.2169, 0.4095]], "relaxed_in": "r²SCAN+rVV10", "starting_structure": "a measured one from the Crystallography Open Database", "slab": {"atoms": 120, "thickness_A": 28.9, "surface_cell": {"a": 11.75, "b": 12.07, "gamma": 119.1}}}, "values": {"surface_energy_J_per_m2": null, "ionisation_energy_eV": null, "electron_affinity_eV": null}, "ground_state": {"method": "r²SCAN+rVV10", "program": "dft", "energy_above_hull_meV_per_atom": 0, "magnetic_order": "none"}, "notes_on_the_results": {"notes": ["More than 3.5 Å below the face, neighbouring atoms move 0.5 Å against each other as the slab relaxes, so it may no longer be a piece of this crystal. So its figures are unreliable, and none is given as a value.", "The remaining notes are on the crystal's structure and ground state.", "The crystal's relaxation began in space group R3c with 40 atoms in the primitive cell, and ended within 0.03 Å of the higher symmetry of space group R-3c.", "The ground state's band edges weren't searched for again with spin–orbit coupling, so its gap with that may be too wide."], "on_the_method": {"known_error": "None applies, since it gives no value."}}, "run_times": {"this_property": ["The learned potential PET-OMat, first guess at the structure, which DFT may not use (40 atoms): 14 s on 4 vCPUs (AMD EPYC).", "The learned potential PET-OMat, screening and relaxations of candidate slabs, 4 runs: from 1.8 min (at most 128 atoms, 1 face) to 12 min (at most 128 atoms, 12 faces) on 16 vCPUs, summing to 23 min.", "r²SCAN+rVV10 relaxation in a fixed cell, 6 runs (cell with vacuum): from 48 s (80 atoms, 4 k-points, 9 steps) to 5.6 min (120 atoms, 4 k-points, 8 steps) on 16 vCPUs, summing to 15 min.", "r²SCAN+rVV10 single point, 11 runs: from 15 s (40 atoms, 12 k-points) to 2.6 min (120 atoms, 4 k-points, cell with vacuum) on 16 vCPUs, summing to 10 min.", "r²SCAN+rVV10 single point with band energies, 5 runs: from 14 s (40 atoms, 9 k-points, bands at 1 k-point) to 6.7 min (120 atoms, 4 k-points, bands at 12 k-points, cell with vacuum) on 16 vCPUs, summing to 14 min.", "HSE06 single point with band energies (40 atoms, 9 k-points, bands at 2 k-points): 2.5 min on 32 vCPUs (Intel Xeon).", "HSE06 single point, 2 runs (80 atoms, cell with vacuum): 2.5 min (2 k-points) and 5.5 min (4 k-points) on 16 vCPUs.", "Together these used 20 vCPU-hours.", "These runs were for 3 cuts of its faces together."]}}